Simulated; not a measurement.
{"formula": "K6Br2Cl3F", "space_group": "C2/m", "property": "band gap", "method": {"name": "HSE06, without phonons or spin–orbit coupling, but for the values that name the coupling", "program": "dft"}, "structure": {"cell": {"a": 19.095, "b": 4.383, "c": 8.832, "beta": 103.25}, "sites": [["K", "4i", 0.1531, 0, 0.5683], ["K", "4i", 0.1636, 0, 0.094], ["K", "4i", 0.496, 0, 0.722], ["Br", "4i", 0.3353, 0, 0.1688], ["Cl", "2a", 0, 0, 0], ["Cl", "4i", 0.3307, 0, 0.66], ["F", "2c", 0, 0, 0.5]], "relaxed_in": "r²SCAN+rVV10", "starting_structure": "a calculated one from the Alexandria database"}, "values": {"band_gap_eV": 5.92, "gap_type": "direct", "valence_top_at": "Γ", "conduction_bottom_at": "Γ", "least_direct_gap_eV": 5.92, "band_gap_with_spin_orbit_eV": 5.83}, "ground_state": {"method": "r²SCAN+rVV10", "program": "dft", "energy_above_hull_meV_per_atom": 49, "band_gap_eV": 5.2, "magnetic_order": "none"}, "notes_on_the_results": {"notes": ["The gap with spin–orbit coupling is HSE06's, less the 0.09 eV that the coupling takes from the gap in r²SCAN on this structure."], "on_the_method": {"known_error": "In our tests on ten ionic halides to which it gave 4 to 6 eV, HSE06 was 1.1 to 2.6 eV narrower than the measured band gap."}}, "run_times": {"this_property": ["HSE06 single point with band energies (12 atoms, 15 k-points, bands at 5 k-points): 12 s on 16 vCPUs (Intel Xeon).", "r²SCAN single point, 2 runs (12 atoms): 9 s (24 k-points) and 26 s (120 k-points) on 4 vCPUs (Intel Xeon).", "r²SCAN single point with band energies (12 atoms, 24 k-points, bands at 64 k-points): 12 s on 16 vCPUs (Intel Xeon).", "r²SCAN single point with band energies (12 atoms, 24 k-points, bands at 5 k-points): 11 s on 4 vCPUs (Intel Xeon).", "r²SCAN+SOC single point with band energies (12 atoms, 24 k-points, with a search for the band edges over many further k-points): 20 s on 16 vCPUs (Intel Xeon).", "Together these used 15 vCPU-minutes.", "Of these, the runs added for a study of the band edges with spin–orbit coupling (methods run: r²SCAN, r²SCAN+SOC) used 12 vCPU-minutes.", "A calculation may also rest on runs that weren't added for it."]}}